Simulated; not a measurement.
{"formula": "Ti4GeSi7", "space_group": "I2_12_12_1", "property": "phonon-limited electrical resistivity", "method": {"name": "Harmonic phonons and their coupling to the electrons by linear response in r²SCAN, without spin–orbit coupling, and then the Boltzmann equation, whose result our own script scales to the converged plasma energy", "program": "dft", "known_error": "In our tests it gave 0.35 to 1.6 times the measured resistivities of 37 compounds, and typically 0.85 times."}, "notes": ["The resistivity is the ordered model's. Scattering by disorder is left out, and can far outweigh the phonons', so the disordered alloy's may be many times higher.", "The mesh of phonons stands for a supercell 12 Å wide. The electrons' smearing of 0.4 eV, with which the phonons were calculated, can hide a weak charge-density wave. For the sums over the Fermi surface, the phonons and their coupling were interpolated onto a much denser mesh.", "The resistivity that is given without an axis is the inverse of the conductivity's mean over directions, the mean free path is a mean too, and the plasma energy a root mean square.", "In our tests on 20 superconductors, λ in r²SCAN was typically 1.5 times the value inferred from experiment."], "caution": "Some of these results are doubtful; see the notes after them.", "structure": {"cell": {"a": 8.28, "b": 8.553, "c": 9.618}, "sites": [["Ti", "4a", 0.2494, 0, 0.25], ["Ti", "4b", 0.25, 0.5006, 0], ["Ti", "4c", 0, 0.25, 0.3747], ["Ti", "4c", 0, 0.25, 0.8766], ["Ge", "4a", 0.5862, 0, 0.25], ["Si", "4a", 0.9164, 0, 0.25], ["Si", "8d", 0.0894, 0.0015, 0.0031], ["Si", "8d", 0.1624, 0.2509, 0.1257], ["Si", "8d", 0.1633, 0.2461, 0.6218]], "relaxed_in": "r²SCAN", "starting_structure": "an ordered model of a disordered alloy, made by putting other elements into a structure from the Materials Project or the Crystallography Open Database and relaxing it with the learned potential PET-OMat"}, "values": {"resistivity_300K_microohm_cm": 14, "resistivity_by_axis_300K_microohm_cm": {"a": 14, "b": 15, "c": 13}, "resistivity_rise_300K_percent_per_K": 0.42, "resistivity_77K_microohm_cm": 1.0, "resistivity_of_8nm_wire_along_best_of_three_axes_300K_microohm_cm": 26, "current_weighted_mean_free_path_300K_nm": 11, "drude_lifetime_300K_fs": 15, "electronic_thermal_conductivity_by_wiedemann_franz_300K_W_per_m_K": 52, "plasma_energy_eV": 4.8, "plasma_energy_by_axis_eV": {"a": 5.0, "b": 4.6, "c": 4.9}, "root_mean_square_fermi_speed_1e6_m_per_s": 0.59, "states_of_both_spins_at_fermi_level_per_eV_per_atom": 0.37, "electron_phonon_coupling_lambda": 0.3, "transport_electron_phonon_coupling": 0.31, "phonon_energy_below_which_half_of_the_transport_coupling_lies_meV": 30, "phonon_energy_below_which_half_of_the_resistivity_at_77K_lies_meV": 25}, "ground_state": {"method": "r²SCAN", "program": "dft", "energy_above_hull_meV_per_atom": 45, "magnetic_order": "none"}, "notes_on_the_results": {"notes": ["In μΩ cm, the resistivity is 1207 times the transport coupling, λ_tr, over the square of the plasma energy in eV, times 0.88 for how fully 300 K excites the phonons, and times 0.99 for the rest: the current favours the states that scatter least, and the bands change within kT of the Fermi level. The rise with temperature and the value at 77 K are by Ziman's formula, which at 77 K lay 10 to 80% above the full Boltzmann equation in our tests.", "The wire is a square one along a, the best of three directions at right angles, whose walls scatter every electron diffusely. Wires in other directions may differ: in our two tests on cubic metals, they gave up to 7% more in NiAl, and about twice as much in ReO₃.", "The mean free path isn't scaled to the converged plasma energy, and its convergence with the mesh for the Fermi surface wasn't checked. With an eighth of the points on the mesh for the Fermi surface, the resistivity comes out 4% lower, and changes by up to 6% along single directions, and the wire's differs by 8%. That is usually mostly the coarser mesh's own error, and no error bar. The full mesh's density of states is within 3% of the converged one. The phonons' own mesh wasn't refined. At q = (0, 0.5, 0.5), q = (0.5, 0, 0.5) and q = (0.5, 0.5, 0) in the reciprocal axes of the cell that is given, where a distortion would double the primitive cell, the phonons are merely interpolated, so an instability there could be missed."]}, "run_times": {"this_property": ["r²SCAN single point (24 atoms, 3×3×3 k-mesh): 14 s on 4 vCPUs (AMD EPYC).", "r²SCAN single point (24 atoms, 288 k-points): 25 s on 16 vCPUs (AMD EPYC).", "r²SCAN relaxation (24 atoms, 5×5×5 k-mesh, 4 steps): 19 s on 16 vCPUs (AMD EPYC).", "r²SCAN DFPT electron–phonon coupling with its ground state, Boltzmann resistivity and Eliashberg equations (24 atoms, 108 k-points, 4-point q-mesh, 2,048-point fine k- and q-mesh): 11 h on 60 vCPUs (Intel Xeon).", "Together these used 645 vCPU-hours."]}}